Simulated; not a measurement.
{"formula": "Rh", "space_group": "Fm-3m", "property": "a first look at the mean thermal expansion and, from orthorhombic up, each axis's", "method": {"name": "quasi-harmonic phonons in a learned potential, starting from the crystal as relaxed in r²SCAN", "program": "the learned potential PET-OMat", "settings": {"potential": "PET-OMat"}, "run_in": "PET-OMat", "by_quantity": ["bulk modulus: PET-OMat, Reuss's bound at 300 K, on a structure that the potential relaxed and DFT didn't", "Grüneisen parameter, linear thermal expansion: PET-OMat, quasi-harmonic to first order, on a structure that the potential relaxed and DFT didn't, at 300 K", "heat capacity: PET-OMat, quasi-harmonic to first order, at constant pressure, on a structure that the potential relaxed and DFT didn't, at 300 K", "mean linear thermal expansion: PET-OMat, quasi-harmonic to first order, on a structure that the potential relaxed and DFT didn't"], "in_general": "The potential, not DFT, relaxes the crystal, whose phonons are calculated with it pulled and pushed. Grüneisen's relation gives the expansion, at the volume of 0 K. A potential's phonons can change erratically with strain. Which axis expands most is often wrong. The potential gives the forces and stresses. Our own scripts relax the crystal and take its compliance and force constants by finite differences, phonopy interpolates those, and the scripts sum over the modes.", "caveats": ["This first-order formula was chosen here over the full quasi-harmonic one because it matched measured expansions better, and this crystal may have been among those compared."]}, "notes": ["Thermal expansion, quasi-harmonic to first order, in the learned potential PET-OMat, which learned PBE. The potential itself relaxed the crystal, to 14.04 Å³ per atom, and every value here is for that structure, which DFT didn't relax. The phonons are on a dense mesh, with the crystal pulled and pushed a little. It leaves out electrons, spins, defects, melting and other changes of phase, and any anharmonicity beyond the modes' shift with strain."], "structure": {"cell": {"a": 3.8}, "sites": [["Rh", "4a", 0, 0, 0]], "relaxed_in": "r²SCAN", "starting_structure": "a measured one from the Crystallography Open Database"}, "values": {"mean_linear_thermal_expansion_at_300_K_by_a_learned_potential_in_10⁻⁶/K": 9.5, "mean_linear_thermal_expansion_from_300_to_1000_K_by_a_learned_potential_in_10⁻⁶/K": 9.9, "mean_Grüneisen_parameter_at_300_K_by_a_learned_potential": 2.52, "thermal_pressure_coefficient_at_300_K_by_a_learned_potential_in_MPa/K": 7.03, "Reuss_bulk_modulus_at_300_K_by_a_learned_potential_in_GPa": "240.9 (and 249.4 at 0 K without vibrations)", "heat_capacity_at_constant_pressure_at_300_K_by_a_learned_potential_in_J/(K·mol_of_atoms)": 24.1, "thermal_expansion_along_a_at_300_K_by_a_learned_potential_in_10⁻⁶/K": 9.5, "thermal_expansion_along_b_at_300_K_by_a_learned_potential_in_10⁻⁶/K": 9.5, "thermal_expansion_along_c_at_300_K_by_a_learned_potential_in_10⁻⁶/K": 9.5}, "notes_on_the_results": {"notes": ["At 300 K the mean linear coefficient is 9.5 × 10⁻⁶/K. The mean coefficient is 6.3 at 100 K, 8.9 at 200 K, 9.8 at 400 K, 9.9 at 500 K, 10.0 at 700 K, 10.0 at 1000 K and 10.0 at 1300 K, and averages 9.9 from 300 to 1000 K. The modes and the stiffness are kept as at 0 K, so a real crystal's coefficient usually rises further when hot.", "At 300 K the coefficient is the mean Grüneisen parameter, 2.52, times the heat capacity, 2.78 J/(K cm³), over three times the bulk modulus, 246.2 GPa by Reuss's bound, all at the volume that zero-point motion gives at 0 K. The first two multiply to the thermal pressure coefficient, by which the pressure rises at fixed volume: 7.03 MPa/K.", "The lowest third of the modes, at 127 cm⁻¹ on average, have a Grüneisen parameter of 2.14, and add 2.7 × 10⁻⁶/K to the mean coefficient. For the middle third (164 cm⁻¹) those are 2.55 and 3.2, and for the highest (204 cm⁻¹) 2.90 and 3.6.", "Zero-point motion changes the static crystal's volume by +0.37%, and warming to 300 K by a further +0.59%. That takes the bulk modulus from the static crystal's 249.4 GPa to 240.9. The heat capacity at 300 K is 23.6 J/(K·mol of atoms) at constant volume, and 24.1 at constant pressure."]}, "run_times": {"this_calculation": ["The learned potential PET-OMat, relaxation (1 atom): 10 s on 4 vCPUs (Intel Xeon).", "The learned potential PET-OMat, relaxation, and quasi-harmonic phonons in supercells (1-atom unit cell): 26 s on 4 vCPUs (Intel Xeon).", "Together these used 2.4 vCPU-minutes."]}}